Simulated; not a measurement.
{"fragment": "HCOOH", "formula": "CH2O2", "covered_by": "hfac*, 2 in the cell, or 1.3 a nm²", "abbreviations": {"hfac": "hexafluoroacetylacetonate, C5HO2F6"}, "face": "Rh(111)", "about": "Part of a network of reactions for the thermal atomic layer deposition of Rh on itself. The slab was cut from the crystal at rev-vdW-DF2's lattice (a = 3.811 Å), and is 6.6 Å thick, with its lowest 50% of atoms held. In rev-vdW-DF2's tests of this slab with Cl, CO and an adatom, a finer k-mesh than the energies' moved an energy of adsorption by up to 0.01 eV (0.6%), a wider cell (where the site was the same) by 0.04 eV (2.1%), and more held layers by 0.06 eV (3.0%), where the percentages are of those energies' mean size. The clean slab has no moment in rev-vdW-DF2, but r²SCAN+rVV10 has a magnetic state that is 3 meV an atom lower, which isn't used.", "method": "Plane-wave PAW DFT in our DFT code. rev-vdW-DF2 made the structures and vibrations, from starts that learned potentials proposed, and r²SCAN+rVV10, optB88-vdW and RPBE are single points on those structures. optB88-vdW is close kin to rev-vdW-DF2, so their agreement shows little. RPBE has no dispersion, so it binds large fragments too weakly, to the slab and to each other. A star marks what is adsorbed. Energies are electronic, with no zero-point energy unless they say so. PET-MAD ran with D3 dispersion. The slab is Rh100, with its lowest 50 atoms held, in a cell of 1.57 nm² by 25 Å, with a dipole correction. Its k-mesh is 2×2 shifted for structures and 3×3 for energies, which are extrapolated from a Gaussian smearing of 0.2 eV. Each energy had a search for lower electronic states. rev-vdW-DF2's also tested for a magnet, and the other methods have spin only where it found one. In a bond or a structure the slab's atoms are marked (s) and the layer's (l), and z is from the slab's highest atom under the layer alone. Atoms count as bonded within 1.22 times the sum of their covalent radii plus 0.1 Å, and hollows of different stacking aren't told apart. Wavenumbers are with the slab held still, so by the reduced mass the stretch of a bond to one of its atoms is too low, by up to about half where that atom is much the lighter. The layer is held still too, so the stretch of a heavy atom's bond to one of its light atoms can be several times too low. The layer's copies are spectators, and whatever the equation names is added to them. Every structure has that same count, which stay whole on the slab but are arranged anew, and its energy is taken against the layer alone, as its own search arranged it, which needn't be the lowest way. What is added can squeeze the spectators into the rest of a small cell, which can cost more than on a wide face at this coverage. Only a metal atom that is added, bare or in a complex, may bond to spectators, and not if one of its ligands is their like. Any other bond to one counts as another species, and so as another step. Whether such a layer would form, or last at a process's temperature, isn't tested here.", "the_layer_alone_in_rev-vdW-DF2": {"copies_by_their_bonds": {"C to 1 Rh (×3); O to 1 Rh; O to 2 Rh": 2}}, "known_errors": ["Against 9 binding energies of H, O and small molecules on Ru, Rh and Ir, derived from measurements, the mean absolute error was 0.33 eV (29% of the mean size) in rev-vdW-DF2, 0.49 (43%) in r²SCAN+rVV10, 0.33 (29%) in optB88-vdW and 0.29 (25%) in RPBE. In rev-vdW-DF2, all of them were too strong. RPBE's error is mostly that of NH₃ and two alkanes, which it binds too weakly or not at all. In rev-vdW-DF2, 7 differences between them of over 0.2 eV (0.61 on average) were 25% off, and 100% had the right sign. So rev-vdW-DF2 missed our pass mark (0.2 eV and 25%, with differences under 50% off and 85% right in sign). Trends between faces are barely tested. No measured case had a halogen, a precursor or a large ligand, or was on Mo or a compound.", "That check is of clean faces. Among spectators only two values were checked, water's binding among O on Ru and CO's barrier to burning among O on Rh (with 0.44 of a layer, against the measured 0.5), and the mean absolute error was 0.18 eV (20% of the mean size) in rev-vdW-DF2, 0.33 (37%) in r²SCAN+rVV10, 0.18 (21%) in optB88-vdW and 0.27 (30%) in RPBE. These are too few for a pass.", "A lower arrangement may exist. A fragment that is no step's reactant has seldom had such a start.", "Of 161 random states and tops on covered faces, a search twice as long from another seed found one lower by over 0.1 eV for 29 (18%), by 1.12 eV at most, and only a higher one for 25. It found one for 1 of the 2 that had none.", "In 14 random cases with no spin in the narrower cells, VASP's r²SCAN+rVV10 gave the saddles' heights over their two ends within 0.008 eV of this program's on average (1.0% of their mean size), and 0.04 eV at worst."], "search": "The learned potential PET-MAD relaxed 73 starts, and then 32 changes to the lowest. Some were set aside, as it broke up (2 starts). Another learned potential relaxed the lowest again. DFT relaxed 4 of the proposed structures.", "reaction": "HCOOH(g) → HCOOH*", "its_energy_eV": {"covered": {"rev-vdW-DF2": -0.88, "r²SCAN+rVV10": -1.12, "optB88-vdW": -0.96, "RPBE": -0.04, "range": "1.08 eV, 144% of their mean size (0.24 eV without RPBE)", "signs": "agree"}}, "in_rev-vdW-DF2": {"bonded": "O to 1 Rh", "bonds_to_the_slab_Å": {"O1–Rh(s)": [2.14]}, "own_bonds_Å": {"O1–C2": 1.24, "C2–H3": 1.1, "C2–O4": 1.3, "O4–H5": 1.01}, "bader_charge_e": 0.05, "bader_charges_e": {"O1": -1.1, "C2": 1.58, "H3": 0.12, "O4": -1.08, "H5": 0.53}, "work_function_eV": {"the_layer_alone": 5.93, "with_it": 5.6}, "wavenumbers_cm-1": "69 106 125 142 263 269 654 689 984 1154 1307 1351 1596 2915 3024", "to_the_nearest_spectators_Å": ["C2–F(l) 2.75", "C2–F(l) 2.81"], "structure_Å": "O1 0.00 0.00 1.98; C2 -0.67 0.47 2.91; H3 -0.38 0.27 3.95; O4 -1.74 1.21 2.82; H5 -1.98 1.35 1.84; Rh(s) -0.25 0.20 -0.14; F(l) 0.91 2.70 2.59; F(l) -2.35 -1.76 2.54"}, "notes": ["So that value says nothing of the layer's effect, and isn't given."], "run_times": ["a search for a fragment's layers with the learned potential PET-MAD (184 atoms): 4,902 s on 16 vCPUs (AMD EPYC).", "anneals by molecular dynamics, and relaxations with a learned potential, and not DFT (128 atoms): 99 s on one shared H100.", "relaxations with a learned potential, and not DFT, 2 runs (128 to 133 atoms): 1 to 2 s each on one shared H100.", "rev-vdW-DF2 relaxation of a slab in our DFT code, 8 runs (128 to 133 atoms): 254 to 428 s each on 16 vCPUs (AMD EPYC, Intel Xeon).", "rev-vdW-DF2 single point on a slab in our DFT code, with a search for lower electronic states, 4 runs (128 to 133 atoms): 104 to 2,424 s each on 16 vCPUs (AMD EPYC, Intel Xeon).", "a search for a fragment's poses with the learned potential PET-MAD (105 atoms): 525 s on 16 vCPUs (AMD EPYC).", "a search for a fragment's poses among spectators with the learned potential PET-MAD (133 atoms): 604 s on 16 vCPUs (AMD EPYC).", "r²SCAN+rVV10 single point on a slab in our DFT code, with a search for lower electronic states, 2 runs (128 to 133 atoms): 732 to 762 s each on 16 vCPUs (AMD EPYC, Intel Xeon).", "optB88-vdW single point on a slab in our DFT code, with a search for lower electronic states, 2 runs (128 to 133 atoms): 109 to 548 s each on 16 vCPUs (AMD EPYC, Intel Xeon).", "RPBE single point on a slab in our DFT code, with a search for lower electronic states, 2 runs (128 to 133 atoms): 91 to 113 s each on 16 vCPUs (AMD EPYC).", "rev-vdW-DF2 force constants of an adsorbate by finite differences in our DFT code (133 atoms): 1,567 s on 16 vCPUs (Intel Xeon)."]}